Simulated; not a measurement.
{"material": "amorphous SiO₂/largely crystalline HfO₂ with an oxide layer of 75% Ca and 25% Sn", "family": "dipole layers between amorphous silica and largely crystalline hafnia", "design": {"dopant": "Sn", "codopant": "Ca", "share": 75}, "added_cations_1e14_per_cm2": {"Ca": 5.44, "Sn": 1.81}, "method": "Learned potentials made this structure. NEP89 quenched the two films, and PET-MAD relaxed them, and then, with every mass set to 25 u, melted the middle of the stack at 5000 K, held it at 3200 K for 4.5 ps, cooled it to 1400 K in 9 ps and then to 100 K, and relaxed it. r²SCAN at 500 eV (PAW, Γ point, dipole correction) then relaxed it for up to 12 steps, towards 0.12 eV/Å. Atoms tagged 0 stayed where the potentials put them, and those tagged 2 moved as one body. The undoped stacks' and crystalline oxides' values were calculated beforehand in the DFT code, with the same PAW files. A threshold shift is the vacuum step of a blank, which is the same stack with a layer of HfO₂, less this stack's.", "check_against_measurements": "This method missed its check: for six elements, differences between mean shifts were 0.32 V off, where 0.25 was allowed and predicting no change gives 0.44. That supports a large change's direction, and not its size. The other quantities are unchecked. No measured shift was compared for Ca. No measured shift was compared for Sn.", "limits": "There is no silicon channel, gate metal or fixed charge, and the layer was put at the interface by hand. The potentials have no explicit long-range electrostatics. PET-MAD's energies favour large dipoles more than r²SCAN's do, so it probably exaggerates differences between layers. The slab's free faces can set its gap. The melt's height is fixed by an assumed volume for each oxide, which the added thickness mostly repeats.", "note": "This is one small glass. Its step scatters from glass to glass by 0.6 to 1.2 V, depending on the layer, so only the mean of many is a prediction. A state's shares are as the DFT code divides it among the atoms, and another division would give other shares.", "zero_of_the_shifts": "The blank only adds HfO₂ to HfO₂, which should shift nothing, yet its vacuum step lies 0.26 ± 0.05 V from that of the stack with no layer, for an unknown cause. So the zero of these shifts is unsure by about that much, and those from the blank were mostly more negative than the measured ones.", "threshold_shift_of_all_cells_V": {"mean": -0.666, "standard_error": 0.08, "cells": 123, "mean_from_the_stack_with_no_layer": -0.394}, "r2SCAN": {"vacuum_step_hafnia_less_silica_eV": -2.252, "slab_gap_eV": 3.765, "highest_filled_state_shares": {"O": 0.94, "Si": 0.03, "Hf": 0.01, "Ca": 0.03, "Sn": 0.0}, "lowest_empty_state_shares": {"O": 0.53, "Si": 0.02, "Hf": 0.23, "Ca": 0.02, "Sn": 0.2}, "threshold_shift_V": 0.681, "largest_force_left_eV_per_angstrom": 0.092, "dopants": {"Ca": {"effective_coordination_number": 5.18, "oxygen_bond_angstrom": 2.345, "share_of_its_oxygens_on_Si": 0.38, "share_of_its_oxygens_on_Hf": 0.71}, "Sn": {"effective_coordination_number": 5.21, "oxygen_bond_angstrom": 2.054, "share_of_its_oxygens_on_Si": 0.27, "share_of_its_oxygens_on_Hf": 0.73}}, "Si_O_Si_bridges": 44, "oxygens_on_one_Si": 9, "O_O_bonds": 0}, "structure_from_the_learned_potentials": {"cell_angstrom": [10.5, 10.5, 29.0], "elements": "O Si Si O O Si Si O O Si O O O O O O Si Si O O O O O Si O O O O O Si O O Si Si Si O O O O O Si O Si O O Si O Si O O O O O O Si Si Si O Si O Si O O O O O Si Si Si O O O O O O O Hf O O Hf Hf O Hf O Hf O O Hf O O O Hf O O Hf O Hf O O Hf O O O O Hf O O O Hf Hf O O O Hf O Hf O Hf O O O Hf O Hf O Hf O O O Hf O O Hf O O Hf O Hf O O O Hf O O Ca Sn O O Ca O Ca O O O O Sn O O Ca Ca O Ca", "tags": "011101101001001000001100111100000101100011010011010001100011010011011000122121121211212112122221111211222212211222212111211221121211122122112122111111111111111111", "positions_angstrom": [[3.617, 1.126, 7.542], [10.174, 0.807, 11.957], [7.145, 0.655, 11.769], [7.77, 0.837, 10.232], [2.63, 7.328, 5.715], [6.742, 4.713, 11.007], [4.035, 0.995, 11.293], [6.095, 4.151, 5.952], [5.43, 7.225, 14.996], [1.507, 3.139, 6.338], [9.418, 0.23, 6.169], [2.129, 8.338, 10.21], [2.141, 4.634, 6.099], [0.182, 6.115, 6.161], [6.242, 3.28, 10.348], [10.441, 2.784, 6.005], [6.279, 2.517, 6.142], [1.749, 6.162, 6.491], [7.219, 9.412, 7.02], [8.988, 1.961, 8.092], [3.133, 10.243, 11.871], [7.522, 9.589, 12.377], [2.459, 2.173, 5.441], [8.832, 9.543, 7.121], [6.264, 4.323, 12.524], [4.476, 8.046, 11.378], [8.584, 7.659, 10.868], [2.247, 7.837, 12.814], [9.32, 8.074, 6.725], [2.61, 7.685, 8.81], [4.846, 8.746, 6.482], [6.202, 2.205, 7.741], [6.778, 5.261, 6.942], [6.606, 7.611, 15.942], [9.443, 6.507, 7.097], [10.318, 1.324, 10.387], [6.464, 1.656, 13.102], [1.699, 2.822, 7.933], [9.465, 6.393, 8.728], [7.808, 2.2, 5.69], [8.883, 8.676, 12.108], [5.938, 6.088, 10.682], [3.26, 8.761, 6.258], [0.168, 6.039, 11.204], [5.09, 1.649, 5.426], [9.194, 1.832, 6.467], [3.158, 1.5, 9.996], [2.946, 8.657, 11.599], [9.324, 9.931, 8.62], [8.301, 5.025, 10.761], [3.969, 6.852, 9.124], [2.619, 8.9, 7.736], [6.53, 4.688, 8.442], [10.103, 9.68, 11.756], [5.425, 2.933, 13.048], [3.077, 2.262, 8.569], [6.088, 8.315, 7.388], [6.265, 6.781, 6.898], [9.296, 6.282, 10.362], [0.812, 1.185, 13.034], [3.602, 1.123, 5.911], [4.141, 2.351, 12.214], [8.343, 5.433, 6.598], [1.749, 6.509, 8.098], [5.554, 0.452, 11.133], [7.771, 6.41, 16.044], [5.746, 3.326, 8.819], [9.118, 0.905, 9.348], [5.177, 7.37, 10.068], [5.972, 8.356, 9.021], [3.092, 10.142, 5.408], [4.138, 3.494, 8.669], [3.412, 0.674, 18.583], [0.116, 7.976, 21.568], [0.165, 9.727, 23.523], [2.181, 5.111, 13.587], [1.531, 9.726, 22.048], [1.186, 9.706, 19.793], [6.17, 1.284, 17.783], [6.779, 2.719, 22.067], [7.873, 6.135, 18.159], [5.368, 0.974, 21.578], [7.834, 2.662, 18.01], [4.112, 3.047, 18.9], [9.371, 4.47, 23.159], [7.563, 2.699, 16.011], [8.223, 9.723, 23.589], [10.4, 4.445, 19.42], [2.79, 2.859, 16.232], [7.891, 4.469, 21.78], [9.042, 4.478, 17.727], [6.779, 6.22, 22.066], [2.966, 9.724, 23.583], [8.225, 6.223, 23.588], [1.53, 2.725, 22.046], [5.959, 9.704, 19.742], [5.152, 7.826, 19.384], [9.256, 6.135, 19.705], [0.128, 5.919, 14.956], [6.783, 9.721, 22.062], [8.842, 0.98, 17.909], [3.511, 8.322, 18.38], [5.409, 2.719, 23.539], [5.364, 4.469, 21.58], [1.529, 6.226, 22.048], [2.645, 7.976, 21.764], [6.546, 6.265, 19.897], [7.894, 7.971, 21.775], [9.369, 7.972, 23.158], [5.324, 4.491, 19.52], [6.418, 4.474, 17.882], [5.365, 7.965, 21.58], [8.224, 2.719, 23.592], [9.372, 0.972, 23.157], [5.41, 6.218, 23.539], [2.14, 9.774, 17.791], [0.114, 4.474, 21.567], [5.153, 1.122, 19.427], [9.902, 10.418, 15.266], [9.256, 2.773, 19.636], [0.167, 2.725, 23.524], [2.29, 2.531, 18.147], [6.503, 2.717, 19.944], [4.112, 4.473, 23.161], [5.409, 9.722, 23.53], [10.251, 8.022, 19.454], [1.288, 6.305, 19.854], [2.648, 0.973, 21.762], [1.337, 4.455, 17.9], [4.113, 7.972, 23.161], [4.028, 6.002, 19.273], [9.115, 9.677, 19.803], [10.154, 0.878, 19.469], [2.644, 4.478, 21.765], [0.165, 6.223, 23.525], [0.889, 1.074, 15.036], [0.119, 0.979, 21.567], [4.114, 0.972, 23.159], [9.492, 7.75, 13.333], [1.306, 2.762, 19.939], [7.896, 0.972, 21.772], [1.702, 4.491, 15.447], [2.967, 2.724, 23.575], [2.967, 6.226, 23.58], [8.848, 4.407, 15.352], [0.737, 6.506, 13.069], [2.211, 10.297, 15.906], [8.908, 7.864, 17.916], [7.879, 0.694, 14.792], [0.994, 7.974, 17.705], [9.648, 8.108, 15.683], [4.867, 3.617, 14.376], [0.936, 1.04, 17.843], [6.215, 7.608, 17.655], [0.262, 3.023, 15.326], [2.393, 6.455, 18.124], [2.91, 5.875, 16.324], [8.706, 1.276, 12.525], [5.171, 3.001, 16.385], [4.362, 5.908, 13.729], [7.36, 9.044, 15.77], [7.572, 9.714, 18.004]]}, "structure_after_r2SCAN": {"cell_angstrom": [10.5, 10.5, 29.0], "elements": "O Si Si O O Si Si O O Si O O O O O O Si Si O O O O O Si O O O O O Si O O Si Si Si O O O O O Si O Si O O Si O Si O O O O O O Si Si Si O Si O Si O O O O O Si Si Si O O O O O O O Hf O O Hf Hf O Hf O Hf O O Hf O O O Hf O O Hf O Hf O O Hf O O O O Hf O O O Hf Hf O O O Hf O Hf O Hf O O O Hf O Hf O Hf O O O Hf O O Hf O O Hf O Hf O O O Hf O O Ca Sn O O Ca O Ca O O O O Sn O O Ca Ca O Ca", "tags": "011101101001001000001100111100000101100011010011010001100011010011011000122121121211212112122221111211222212211222212111211221121211122122112122111111111111111111", "positions_angstrom": [[3.617, 1.126, 7.542], [10.068, 0.879, 11.899], [7.052, 0.702, 11.688], [7.704, 0.838, 10.16], [2.63, 7.328, 5.715], [6.745, 4.731, 11.008], [3.967, 1.024, 11.249], [6.095, 4.151, 5.952], [5.087, 7.446, 14.719], [1.507, 3.139, 6.338], [9.418, 0.23, 6.169], [2.124, 8.36, 10.2], [2.141, 4.634, 6.099], [0.182, 6.115, 6.161], [6.239, 3.3, 10.353], [10.441, 2.784, 6.005], [6.279, 2.517, 6.142], [1.749, 6.162, 6.491], [7.219, 9.412, 7.02], [8.988, 1.961, 8.092], [3.107, 10.272, 11.887], [7.41, 9.638, 12.291], [2.459, 2.173, 5.441], [8.832, 9.543, 7.121], [6.349, 4.316, 12.536], [4.45, 8.059, 11.373], [8.483, 7.713, 10.777], [2.216, 7.857, 12.791], [9.32, 8.074, 6.725], [2.61, 7.685, 8.81], [4.846, 8.746, 6.482], [6.202, 2.205, 7.741], [6.778, 5.261, 6.942], [6.283, 7.762, 15.662], [9.443, 6.507, 7.097], [10.25, 1.393, 10.352], [6.33, 1.688, 13.034], [1.699, 2.822, 7.933], [9.465, 6.393, 8.728], [7.808, 2.2, 5.69], [8.766, 8.753, 11.998], [5.893, 6.083, 10.709], [3.26, 8.761, 6.258], [0.125, 6.152, 11.145], [5.09, 1.649, 5.426], [9.194, 1.832, 6.467], [3.066, 1.478, 9.97], [2.927, 8.694, 11.586], [9.324, 9.931, 8.62], [8.294, 5.072, 10.773], [3.969, 6.852, 9.124], [2.619, 8.9, 7.736], [6.53, 4.688, 8.442], [9.997, 9.752, 11.683], [5.347, 3.005, 12.954], [3.077, 2.262, 8.569], [6.088, 8.315, 7.388], [6.265, 6.781, 6.898], [9.246, 6.342, 10.327], [0.704, 1.278, 12.96], [3.602, 1.123, 5.911], [4.084, 2.427, 12.089], [8.343, 5.433, 6.598], [1.749, 6.509, 8.098], [5.479, 0.496, 11.04], [7.415, 6.532, 15.76], [5.746, 3.326, 8.819], [9.079, 0.903, 9.323], [5.17, 7.38, 10.066], [5.972, 8.356, 9.021], [3.092, 10.142, 5.408], [4.138, 3.494, 8.669], [3.012, 0.776, 18.392], [-0.329, 8.085, 21.278], [-0.281, 9.836, 23.233], [1.927, 5.155, 13.422], [1.085, 9.834, 21.758], [0.779, 9.814, 19.517], [5.803, 1.378, 17.505], [6.334, 2.827, 21.777], [7.49, 6.235, 17.863], [4.923, 1.082, 21.288], [7.46, 2.787, 17.715], [3.753, 3.158, 18.545], [8.926, 4.578, 22.869], [7.211, 2.846, 15.744], [7.778, 9.832, 23.299], [9.992, 4.552, 19.121], [2.378, 2.814, 15.953], [7.445, 4.577, 21.49], [8.673, 4.596, 17.438], [6.334, 6.328, 21.776], [2.521, 9.832, 23.293], [7.78, 6.332, 23.298], [1.085, 2.833, 21.756], [5.585, 9.812, 19.474], [4.79, 7.927, 19.095], [8.852, 6.232, 19.428], [-0.118, 6.011, 14.826], [6.337, 9.829, 21.772], [8.472, 1.099, 17.584], [3.144, 8.402, 18.121], [4.964, 2.828, 23.249], [4.918, 4.577, 21.29], [1.084, 6.334, 21.758], [2.2, 8.085, 21.474], [6.15, 6.365, 19.607], [7.448, 8.079, 21.485], [8.924, 8.08, 22.868], [4.935, 4.601, 19.228], [6.047, 4.58, 17.604], [4.92, 8.073, 21.29], [7.779, 2.827, 23.302], [8.926, 1.081, 22.867], [4.965, 6.326, 23.249], [1.803, 9.852, 17.545], [-0.332, 4.583, 21.277], [4.782, 1.224, 19.143], [9.728, 10.477, 15.116], [8.852, 2.879, 19.349], [-0.279, 2.834, 23.234], [1.916, 2.61, 17.902], [6.094, 2.831, 19.666], [3.667, 4.582, 22.871], [4.963, 9.83, 23.24], [9.859, 8.125, 19.172], [0.882, 6.404, 19.568], [2.202, 1.082, 21.472], [0.973, 4.534, 17.632], [3.667, 8.081, 22.871], [3.633, 6.108, 19.034], [8.728, 9.804, 19.509], [9.768, 0.99, 19.158], [2.198, 4.586, 21.475], [-0.28, 6.332, 23.235], [0.684, 1.195, 14.951], [-0.327, 1.087, 21.277], [3.668, 1.08, 22.869], [9.368, 7.828, 13.221], [0.884, 2.838, 19.65], [7.451, 1.08, 21.482], [1.361, 4.541, 15.239], [2.522, 2.833, 23.285], [2.522, 6.335, 23.29], [8.49, 4.52, 14.989], [0.597, 6.639, 12.986], [2.026, 10.358, 15.704], [8.526, 7.973, 17.664], [7.709, 0.804, 14.696], [0.633, 8.053, 17.426], [9.374, 8.212, 15.504], [4.636, 3.768, 14.17], [0.571, 1.122, 17.525], [5.854, 7.73, 17.368], [-0.117, 3.13, 15.106], [2.023, 6.534, 17.858], [2.656, 5.869, 16.134], [8.586, 1.338, 12.449], [4.783, 3.077, 16.144], [4.069, 6.047, 13.505], [7.083, 9.169, 15.536], [7.197, 9.829, 17.749]]}, "run_times": ["melt and quench of 2 cells with the learned potential PET-MAD, 64 runs (162 atoms): 1,901 to 6,134 s each on 4 vCPUs (AMD EPYC, Intel Xeon).", "r²SCAN relaxation, 128 runs (162 atoms): 123 to 1,045 s each on 16 vCPUs (AMD EPYC, Intel Xeon).", "HSE06 single point, 4 runs (162 atoms): 644 to 1,051 s each on 16 vCPUs (Intel Xeon)."]}